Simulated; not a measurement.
{"formula": "Ag2ZnAuF6", "space_group": "P-1", "property": "a calculation that gave no result", "of": {"calculation": "magnetocrystalline anisotropy", "settings": {"functional": "r2SCAN", "self-consistent": false}}, "method": {"name": "magnetocrystalline anisotropy, for the crystal as relaxed in r²SCAN", "program": "dft"}, "notes": ["The remaining notes are on the crystal's structure and ground state.", "r²SCAN can choose the wrong magnetic order, or give one to a crystal that really has none."], "caution": "The crystal's structure or ground state is in some doubt; see the notes after the results.", "structure": {"cell": {"a": 5.18, "b": 5.426, "c": 5.809, "alpha": 62.75, "beta": 71.72, "gamma": 88.35}, "sites": [["Ag", "2i", 0.2959, 0.7001, 0.523], ["Zn", "1a", 0, 0, 0], ["Au", "1e", 0.5, 0.5, 0], ["F", "2i", 0.1063, 0.6012, 0.1896], ["F", "2i", 0.2664, 0.0888, 0.6436], ["F", "2i", 0.2835, 0.1303, 0.1119]], "relaxed_in": "r²SCAN", "starting_structure": "a calculated one from the Alexandria database"}, "ground_state": {"method": "r²SCAN", "program": "dft", "energy_above_hull_meV_per_atom": 80, "magnetic_order": "antiferromagnetic"}, "notes_on_the_results": {"notes": ["The anisotropy is not settled, since second variation couldn't be solved, and self-consistent runs alone aren't made for an order of so low a symmetry. The finest k-mesh has 72 points, with a smearing of 0.05 eV.", "The remaining notes are on the crystal's structure and ground state.", "Without a U, the gap in r²SCAN of a compound with moments on an open d shell can be several times too narrow."]}, "run_times": {"this_calculation": ["r²SCAN single point with force-theorem magnetic anisotropy, stopped by an error (20 atoms, 72 k-points, spin-polarised): 78 s on 16 vCPUs (AMD EPYC).", "r²SCAN single point (20 atoms, 72 k-points, spin-polarised): 32 s on 16 vCPUs (AMD EPYC).", "pymatgen, Ewald sums of magnetic dipoles: 2 s on 4 vCPUs (AMD EPYC).", "Together these used 29 vCPU-minutes."]}}